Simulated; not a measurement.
{"formula": "Cs5AgPoO2", "space_group": "P4/mmm", "property": "refractive index and optical absorption", "method": {"name": "r²SCAN with spin–orbit coupling, by independent particles, with the shift that would give HSE06's gap without the coupling, and without excitons, local fields or phonons", "program": "dft", "known_error": "In our tests it missed 15 measured gaps of compounds of Tl, Pb or Bi by 0.4 eV on average, mostly too low, and eight refractive indices were 4% too high."}, "notes": ["Each transition is smeared by 0.1 eV, which limits how well an onset is placed.", "The remaining notes are on the crystal's structure and ground state.", "Nearly all the compounds of Po from which the hull is built are copies of like elements' compounds, so a missing competing phase is likelier than usual.", "r²SCAN+rVV10 puts Cu's and Ag's filled d levels too high, so such a compound's gap is typically 0.6 to 1.1 eV too narrow, and can close."], "values": {"refractive_index_at_long_wavelengths": 1.96, "electronic_permittivity": 3.85, "refractive_index_at_589_nm": 2.13, "refractive_index_at_589_nm_by_polarisation": {"across c": 2.08, "along c": 2.22}, "birefringence_at_long_wavelengths": 0.083, "birefringence_at_589_nm": 0.134, "abbe_number": null, "onset_of_direct_absorption_at_1_per_μm_eV": 2.45, "onset_above_band_gap_eV": 0.37, "onset_of_direct_absorption_at_10_per_μm_eV": 2.77, "direct_absorption_at_589_nm_per_μm": 0, "efficiency_of_an_ideal_solar_cell_0.5_μm_thick_by_direct_absorption_percent": 12.4}, "structure": {"cell": {"a": 5.939, "c": 9.857}, "sites": [["Cs", "1a", 0, 0, 0], ["Cs", "4i", 0, 0.5, 0.2696], ["Ag", "1b", 0, 0, 0.5], ["Po", "1c", 0.5, 0.5, 0], ["O", "2g", 0, 0, 0.2963]], "relaxed_in": "r²SCAN+rVV10", "starting_structure": "a guess, made by putting other elements into another crystal's structure, with its cell estimated from like compounds, by learned potentials and a fit to DFT's volumes"}, "ground_state": {"method": "r²SCAN+rVV10", "program": "dft", "energy_above_hull_meV_per_atom": 11, "magnetic_order": "none"}, "notes_on_the_results": {"notes": ["Every transition is moved up by 0.79 eV, which without the coupling would make the least direct gap 2.14 eV, as in HSE06. The coupling narrows r²SCAN's least direct gap by 0.03 eV, to 1.33 eV, which the shift makes 2.11 eV. It narrows r²SCAN's band gap by 0.03 eV, and the same change turns the 2.11 eV in HSE06 into 2.08 eV.", "Direct absorption that is under 1 per μm, but can still matter in a thick piece, begins at the least direct gap of 2.11 eV.", "Some polarisation reaches 1 per μm at 2.37 eV, and at 2.58 eV all of them do, a spread of 0.21 eV. By axis, it is first reached at 2.37 eV across c and 2.58 eV along c.", "Up to 9 eV, the mean ε₂, smoothed by 0.1 eV, has peaks of 2.3 at 3.0 eV, 3.3 at 4.1 eV, 4.5 at 5.3 eV and 3.0 at 7.1 eV.", "The mean index rises by 0.2413 from 656 to 486 nm, for an Abbe number of 4.7, which doesn't count, since the crystal absorbs at or near those wavelengths.", "Sunlight (AM1.5G) offers 12.9 mA/cm² above the band gap of 2.08 eV, of which a film 500 nm thick on a mirror, with no reflection at its front, absorbs 7.6. With only the radiative loss of a perfect absorber with that gap, a film's efficiency would be 12.4%.", "Without the coupling, by the same functional and shift, absorption would reach 1 per μm at 2.82 eV, which is 0.71 eV above its band gap of 2.11 eV; the spread between polarisations would be 0.18 eV; the index at 589 nm would be 2.05; a film's efficiency would be 5.5%.", "HSE06's own gap with the coupling is 1.80 eV, where this spectrum takes 2.08."]}, "run_times": {"this_property": ["r²SCAN single point, 2 runs (9 atoms): 7 s (36 k-points) and 14 s (128 k-points) on 4 vCPUs (AMD EPYC).", "r²SCAN single point with band energies, 2 runs (9 atoms, 36 k-points): 8 s (bands at 12 k-points) and 12 s (bands at 42 k-points) on 4 vCPUs (AMD EPYC).", "HSE06 single point with band energies (9 atoms, 75 k-points, bands at 3 k-points): 18 s on 16 vCPUs (AMD EPYC).", "r²SCAN+SOC single point with band energies (9 atoms, 36 k-points, with a search for the band edges over many further k-points): 67 s on 16 vCPUs (AMD EPYC).", "r²SCAN+SOC single point with independent-particle optics (9 atoms, 75 k-points, 4,800-point k-mesh for the optics, 118 empty bands): 27 min on 32 vCPUs (AMD EPYC).", "r²SCAN single point with independent-particle optics (9 atoms, 75 k-points, 4,800-point k-mesh for the optics, 59 empty bands): 2.1 min on 16 vCPUs (AMD EPYC).", "r²SCAN single point with independent-particle optics (9 atoms, 75 k-points, 59 empty bands, k·p interpolation between the k-points): 83 s on 4 vCPUs (AMD EPYC).", "Together these used 15 vCPU-hours."]}}